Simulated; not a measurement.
{"formula": "TeO2", "space_group": "Pbca", "property": "point defect", "of": {"defect": "Cl on O's site", "site": ["O", "8c", 0.2137, 0.0808, 0.6666]}, "method": {"name": "HSE06 supercell at one k-point, with the atoms held where r²SCAN+rVV10 left them after a search in PBEsol, and corrected for its size", "program": "VASP 6.6.1, with our DFT code for the band gap and the permittivities, and pydefect 0.10.1 for the correction", "known_error": "Twenty donors' levels were 0.13 eV from measured ones on average, but the eight deeper than 0.1 eV were 0.3 off and the worst 1.2."}, "notes": ["Charges from +1 to −1 were calculated, in a supercell of 96 atoms whose images lie 11.2 Å apart. There, at one mean-value k-point, away from Γ, VASP relaxed eleven defect structures with PBEsol, and then, with r²SCAN+rVV10, the best at each charge that the defect held. A relaxation stops, often at its first step in the second functional, once it is predicted to gain under 4 meV more in the first or 8 meV in the second, and that gain is counted. One that runs out of steps may have up to 50 meV left. The size correction (after Kumagai and Oba) uses a static permittivity of 8 to 23 by axis. Of two sites it is on the one that is lowest at a charge of +1, by 0.69 eV in PBEsol. Its other charges were started only there, and on another site its levels may differ.", "Only the nearest neighbours are listed, so longer bonds may be left out.", "The remaining notes are on the crystal's structure and ground state.", "A real form can lie above another if it is made at high pressure or temperature. DFT can also misrank two forms, as r²SCAN puts rutile above anatase, and hcp Co above bcc.", "The gap in r²SCAN+rVV10 is typically 20 to 30% too narrow, by our tests."], "caution": "Some of these results are doubtful; see the notes after them.", "values": {"host_band_gap_eV": 3.29, "stable_charges": [1, -1], "transition_levels": [{"charges": "+1/-1", "above_valence_band_eV": 2.76, "below_conduction_band_eV": 0.53}]}, "structure": {"cell": {"a": 5.359, "b": 5.61, "c": 12.159}, "sites": [["Te", "8c", 0.0205, 0.123, 0.1177], ["O", "8c", 0.139, 0.1697, 0.9715], ["O", "8c", 0.2137, 0.0808, 0.6666]], "relaxed_in": "r²SCAN+rVV10", "starting_structure": "a measured one from the Crystallography Open Database"}, "ground_state": {"method": "r²SCAN+rVV10", "program": "our DFT code", "energy_above_hull_meV_per_atom": 7, "magnetic_order": "none"}, "notes_on_the_results": {"notes": ["VASP then ran HSE06 on four of the defect's structures and on the perfect cell, with the atoms held. Those are the states that were stable in r²SCAN or might become so, and the hybrid hasn't tested any other charge. The valence-band top is the perfect cell's highest level, moved by r²SCAN's step from its k-point to the true top, and the gap of 3.3 eV is HSE06's by our DFT code. These values leave out spin–orbit coupling, which narrows the ground state's gap by 0.07 eV.", "As the Fermi level rises through the gap, the defect's charge goes from +1 to −1. (+1/−1) lies 2.76 eV above the valence-band top and 0.53 eV below the conduction-band bottom. It takes more than one electron at once (negative U), and there the charge 0 lies 0.17 eV higher.", "Counting from the valence-band top, the study from r²SCAN+rVV10's energies, in the same gap, has (+1/−1) at 2.65 eV.", "At a charge of +1, it has 3 Te at 2.56 to 3.02 Å and 3 O at 2.99 to 3.12 Å, where O had 3 Te at 1.92 to 3.12 Å and 3 O at 2.78 to 2.87 Å, and lies 0.3 Å off the site. At a charge of −1, it has 1 Te at 2.41 Å and 1 O at 2.83 Å, where O had 2 Te at 1.92 to 2.05 Å and 1 O at 2.83 Å (of which 1 Te is now 3.05 Å away), and one Te atom has moved 1.1 Å away from the defect's site.", "HSE06 often makes so wide a gap too narrow, by a few tenths of an eV or, in the widest, by over 2 eV, so levels may lie further from one edge or both than is given, and one just inside the true gap may be missed.", "The remaining notes are on the crystal's structure and ground state.", "The crystal lies 7 meV per atom above another structure of this formula, a measured one (COD 1530871) in space group P4_32_12, whose strongest bonds, judged by their lengths, form a three-dimensional network."]}, "run_times": {"this_property": ["Our DFT code, r²SCAN single point, 2 runs (24 atoms): 9 s (24 k-points) and 24 s (100 k-points) on 4 vCPUs (AMD EPYC).", "Our DFT code, r²SCAN single point with band energies (24 atoms, 24 k-points, bands at 70 k-points): 13 s on 16 vCPUs (AMD EPYC).", "Our DFT code, r²SCAN single point with band energies, 2 runs (24 atoms): 12 s (24 k-points, bands at 12 k-points) and 24 s (64 k-points, bands at 4 k-points) on 4 vCPUs (AMD EPYC).", "Our DFT code, HSE06 single point with band energies (24 atoms, 24 k-points, bands at 1 k-point): 91 s on 16 vCPUs (AMD EPYC).", "Our DFT code, r²SCAN DFPT Γ-point phonons, permittivity and Born charges with their ground state (24 atoms, 48 k-points, further k-points of its own for the field's response): 84 s on 16 vCPUs (AMD EPYC).", "pydefect, finite-size charge corrections, 15 runs: 2 to 4 s each on 4 vCPUs (AMD EPYC), summing to 44 s.", "Its runs, timed or not, include those on the perfect crystal, and the semilocal search for the defect's structures."]}}